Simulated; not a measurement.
{"formula": "Au2PbP2", "space_group": "Cmcm", "property": "electric field gradients and quadrupole couplings", "method": {"name": "r²SCAN", "program": "dft", "known_error": "These runs use's own PAW data, which differ from the ground state's."}, "notes": ["The gradients are for atoms at rest. Vzz is the tensor's principal value of largest size. A coupling is the size of eQVzz/h, for the isotope's tabulated quadrupole moment Q (Stone, IAEA, INDC(NDS)-0833, 2021). A site's number counts its element's sites in the structure's order.", "Spin–orbit coupling is left out, which can move the gradients at and beside Au and Pb. In our tests it moved some heavy elements' by next to nothing, and Bi's in Bi₂Se₃ by over half.", "We haven't compared a gradient at Pb with measurement, so the known error doesn't cover it."], "caution": "Some of these results are doubtful; see the notes after them.", "values": {"sites": {"Au1": {"Vzz_1e21_V_per_m2": -41.5, "asymmetry": 0.03, "Vzz_axis": "towards a neighbouring P", "isotope": "197Au", "quadrupole_coupling_size_MHz": 549, "highest_NQR_line_MHz": 274}, "Au2": {"Vzz_1e21_V_per_m2": -47.3, "asymmetry": 0.13, "Vzz_axis": "along c (towards a neighbouring P)", "isotope": "197Au", "quadrupole_coupling_size_MHz": 625, "highest_NQR_line_MHz": 314}, "Pb": {"Vzz_1e21_V_per_m2": 13.3, "asymmetry": 0.97}, "P": {"Vzz_1e21_V_per_m2": -6.17, "asymmetry": 0.46}}}, "structure": {"cell": {"a": 3.281, "b": 11.45, "c": 11.264}, "sites": [["Au", "4a", 0, 0, 0], ["Au", "4c", 0, 0.2232, 0.25], ["Pb", "4c", 0, 0.4758, 0.25], ["P", "8f", 0, 0.2014, 0.0436]], "relaxed_in": "r²SCAN", "starting_structure": "a measured one from the Crystallography Open Database"}, "ground_state": {"method": "r²SCAN", "program": "dft", "energy_above_hull_meV_per_atom": 0, "magnetic_order": "none"}, "notes_on_the_results": {"notes": ["By Löwdin's projections in the DFT code, Au1's d orbitals hold 9.60 electrons, and dxy + dx²−y² − (dxz + dyz)/2 − dz² is +0.20, with z along the axis of Vzz; Au2's d orbitals hold 9.59 electrons, and dxy + dx²−y² − (dxz + dyz)/2 − dz² is +0.21, with z along the axis of Vzz. These counts move charge from anions to cations, so they compare only between sites with like neighbours, and to about 0.03 electron. A positive imbalance makes Vzz more positive, but uneven p orbitals, which aren't counted, often outweigh it.", "The gradient at Au1 and Au2 is less sure than the known error says. Those of linear gold(I) were 11 to 38% too small, and those of square-planar gold(III) up to 1.9 mm/s off, most of all where the measured one is near zero.", "At Pb and P, a coarser mesh of k-points may change the gradient by up to a quarter, or by 0.04 × 10²¹ V/m² where it is small.", "Where the asymmetry is near 1, Vzz's sign and axis say little."]}, "run_times": {"this_property": ["r²SCAN single point with electric field gradients (10 atoms, 1,920 k-points): 71 s on 4 vCPUs (Intel Xeon).", "r²SCAN single point with electric field gradients on a coarser k-mesh as a check (10 atoms, 882 k-points): 41 s on 4 vCPUs (Intel Xeon).", "r²SCAN single point (10 atoms, 450 k-points): 29 s on 4 vCPUs (AMD EPYC).", "Together these used 9.4 vCPU-minutes."]}}